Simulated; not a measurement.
{"formula": "Cs2LaPu3O12", "space_group": "C2/m", "property": "Bader charges", "method": {"name": "r²SCAN+U (U = 1 eV on Pu), with Bader's analysis of the density", "program": "our DFT code", "known_error": "In our tests on over 100 crystals, our DFT code's and VASP's mean charges of an element differed by 0.01 e in the median, and by about 0.3 e at most, in perchlorates, where our DFT code's match a calculation with all the electrons."}, "notes": ["Sites are numbered by element in the order of the structure's list, and are given only where an element's atoms differ by 0.05 e or more.", "A Bader charge is not an oxidation state: in a salt it's usually smaller, and in an alloy it also counts how the atoms share the space.", "Our own script averages the atoms' charges, and gives any maximum of the density on a bond between two like atoms of a non-metal or metalloid to those atoms.", "The values leave out spin–orbit coupling.", "The remaining notes are on the crystal's structure and ground state.", "With spin–orbit coupling a gap in r²SCAN+U is usually too narrow, so it needn't be nearer the real one than the gap without.", "r²SCAN+U can choose the wrong magnetic order, or give one to a crystal that really has none.", "With a U, an order of the f orbitals can distort a crystal far more than it really does."], "caution": "The crystal's structure or ground state is in some doubt; see the notes after the results.", "values": {"mean_charges_e": {"Cs": 0.91, "La": 2.22, "Pu": 2.74, "O": -1.02}, "charges_of_unlike_sites_e": {"Pu1": 2.79, "Pu2": 2.71, "O1": -1.05, "O2": -1.16, "O3": -0.92, "O4": -1.04}, "mean_basin_volumes_Å3": {"Cs": 38.5, "La": 18.7, "Pu": 13.8, "O": 15.9}}, "structure": {"cell": {"a": 12.48, "b": 7.875, "c": 8.006, "beta": 123.41}, "sites": [["Cs", "4i", 0.3741, 0, 0.6138], ["La", "2a", 0, 0, 0], ["Pu", "2c", 0, 0, 0.5], ["Pu", "4e", 0.25, 0.25, 0], ["O", "4i", 0.0758, 0, 0.3409], ["O", "4i", 0.2221, 0, 0.0863], ["O", "8j", 0.103, 0.2955, 0.9886], ["O", "8j", 0.127, 0.1816, 0.6766]], "relaxed_in": "r²SCAN+U (U = 1 eV on Pu)", "starting_structure": "a calculated one from the Alexandria database"}, "ground_state": {"method": "r²SCAN+U", "program": "our DFT code", "energy_above_hull_meV_per_atom": 24, "magnetic_order": "antiferromagnetic"}, "notes_on_the_results": {"notes": ["The remaining notes are on the crystal's structure and ground state.", "The crystal's relaxation began in space group R-3m with 18 atoms in the primitive cell, and didn't keep that symmetry.", "The ground state's moments on plutonium are the spins alone, without the orbital moments that spin–orbit coupling brings. The real moments on plutonium, and their order, may be quite different, or they may vanish.", "The ground state's band edges weren't searched for again with spin–orbit coupling, so its gap with that may be too wide."]}, "run_times": {"this_property": ["Our DFT code, r²SCAN+U single point with Bader charges (36 atoms, 64 k-points, spin-polarised): 95 s on 16 vCPUs (Intel Xeon)."]}}